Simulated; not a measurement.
{"formula": "Hf2Fe3Co", "space_group": "R-3m", "property": "relaxed structure and formation energy", "method": {"name": "r²SCAN", "program": "dft", "known_error": "On magnetic metals in our tests, it missed measured formation enthalpies by 0.08 eV per atom and volumes by 2% on average. Its competing phases and elements may have used any of our builds. Put on one zero, their energies agreed within 0.13 meV per atom in nine of ten, but about one magnetic run in fifty ended in another state."}, "notes": ["A learned potential took the relaxation's first steps, and DFT finished it. No distortion of lower symmetry was looked for, except any that an order of spins or orbitals brings, so the crystal may be unstable against one.", "The values with spin–orbit coupling rest on a further run, with no atom moved and the spins started along c. All the others leave it out.", "The hull is built from a list of measured and predicted phases of these elements, in the same method. Most of those were relaxed by a learned potential and then loosely by DFT, which in a few left the potential's cell as it was.", "In our tests the cohesive energies of 22 transition metals missed by 0.4 eV per atom on average, and a compound carries its elements' errors in proportion.", "The states at the Fermi level are averaged over about 0.1 eV.", "The formation energy is relative to hcp Hf, ferromagnetic bcc Fe and ferromagnetic fcc Co (lower in r²SCAN than its usual form).", "Our list of phases has no other structure of this formula, so none was compared.", "r²SCAN puts the magnetic metals Cr, Fe and Co too low in energy beside many of their compounds, so one that has been made can seem unstable, most of all where that element is among its competing phases. In our tests, the formation energies of CoSb, Co₂P, Zr₂Co, HfCo₂, FeGe, FeSi and Cr₃Si lay about 0.1 to 0.2 eV per atom above measured ones, but those of Pt's alloys with Cr or Fe (CrPt₃, FePt, FePt₃ and Fe₃Pt) lay about as far below.", "r²SCAN can give a metal moments that are too large, or that the real one lacks, and can choose the wrong order."], "structure": {"cell": {"a": 4.967, "c": 12.081}, "sites": [["Hf", "6c", 0, 0, 0.3747], ["Fe", "9d", 0.5, 0, 0.5], ["Co", "3a", 0, 0, 0]], "relaxed_in": "r²SCAN", "before_relaxation": {"source": "a calculated one from the Alexandria database", "space_group": "R-3m", "cell": {"a": 4.911, "c": 12.157}, "sites": [["Hf", "6c", 0, 0, 0.3752], ["Fe", "9d", 0.5, 0, 0.5], ["Co", "3a", 0, 0, 0]]}}, "values": {"formation_energy_eV_per_atom": -0.263, "energy_above_hull_meV_per_atom": 23, "cohesive_energy_eV_per_atom": 5.5, "band_gap_eV": 0.0, "states_at_fermi_level_per_eV_per_atom": 0.53, "unenhanced_sommerfeld_coefficient_mJ_per_K2_per_mol_of_atoms": 1.25, "density_g_per_cm3": 11.26, "volume_Å3_per_atom": 14.34, "magnetic_order": "ferromagnetic", "kind_of_order_is_decided_in_this_method": true, "net_moment_μB_per_formula_unit": 7.11, "formation_energy_with_spin_orbit_eV_per_atom": -0.268, "band_gap_with_spin_orbit_eV": 0.0, "states_at_fermi_level_with_spin_orbit_per_eV_per_atom": 0.56, "dimensions_of_bonding": 3, "is_polar": false, "nearest_neighbours_Å": {"Fe–Co": 2.47, "Hf–Fe": 2.89}, "neighbours": {"Hf": "9 Fe (3 at 2.89 and 6 at 2.91 Å), 3 Co at 2.91 Å and 4 Hf (1 at 3.03 and 3 at 3.04 Å)", "Fe": "2 Co at 2.47 Å, 4 Fe at 2.48 Å and 6 Hf (2 at 2.89 and 4 at 2.91 Å) [icosahedron]", "Co": "6 Fe at 2.47 Å and 6 Hf at 2.91 Å [icosahedron]"}, "lowest_mixture_of_other_formulas": [{"formula": "HfFe2", "space_group": "Fd-3m", "share_of_atoms": 0.667, "formation_energy_eV_per_atom": -0.256, "structure_is_from": "the Materials Project"}, {"formula": "HfCo", "space_group": "Pm-3m", "share_of_atoms": 0.222, "formation_energy_eV_per_atom": -0.412, "structure_is_from": "the Materials Project"}, {"formula": "FeCo", "space_group": "Pm-3m", "share_of_atoms": 0.111, "formation_energy_eV_per_atom": -0.219, "structure_is_from": "the Materials Project"}], "energy_above_that_mixture_meV_per_atom": 23}, "notes_on_the_results": {"notes": ["The relaxed crystal is itself among the listed phases, one from Alexandria."]}, "run_times": {"relaxation_and_ground_state": ["The learned potential PET-OMat, first guess at the structure, which DFT may not use (6 atoms): 8 s on 4 vCPUs (AMD EPYC).", "r²SCAN single point, 2 runs (6 atoms, spin-polarised): 17 s (5×5×5 k-mesh) and 31 s (8×8×8 k-mesh, light settings) on 4 vCPUs (AMD EPYC).", "r²SCAN relaxation, 4 runs (spin-polarised): from 13 s (6 atoms, 8×8×8 k-mesh, 6 steps) to 47 s (6 atoms, 432 k-points, 7 steps) on 16 vCPUs (AMD EPYC), summing to 1.9 min.", "r²SCAN single point, 8 runs: from 9 s (6 atoms, 8×8×8 k-mesh, light settings) to 52 s (6 atoms, 8×8×8 k-mesh, spin-polarised, light settings) on 4 vCPUs (AMD EPYC), summing to 3.9 min.", "r²SCAN single point, 6 runs (12 atoms, spin-polarised): from 19 s to 61 s (both of those: 256 k-points, light settings) on 16 vCPUs (AMD EPYC), summing to 3.0 min.", "r²SCAN single point with band energies (6 atoms, 1,024 k-points, bands at 247 k-points, spin-polarised): 17 s on 16 vCPUs (AMD EPYC).", "r²SCAN single point with density of states (6 atoms, 6×6×6 k-mesh, 12×12×12 k-mesh for the density of states, spin-polarised): 25 s on 4 vCPUs (AMD EPYC).", "r²SCAN+SOC single point with density of states (6 atoms, 6×6×6 k-mesh, 12×12×12 k-mesh for the density of states): 26 s on 16 vCPUs (AMD EPYC).", "Together these used 1.9 vCPU-hours."]}}